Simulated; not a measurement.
{"material": "amorphous Sn₄₄In₂₁Ga₁₈Al₁₇ oxide", "nominal_atomic_percent": {"Al": 6.25, "Ga": 6.62, "In": 7.72, "O": 63.24, "Sn": 16.18}, "how_its_cells_were_made": "The learned potential PET-MAD-S 1.6 cooled 6 melts of about 99 atoms (starting temperature 3100 to 3900 K) at 69 to 87 K/ps, with its pressure corrected to DFT's, to 45% of their starting temperature, and then to 300 K in a few ps. VASP, in r²SCAN+rVV10 without spin, then relaxed each glass's atoms and volume at 0 K. Springs kept the hot anions from pairing. So fast a quench leaves more disorder than a real glass has, and the composition may really crystallise or unmix.", "cell": "Number 4 of 6. One cell's values scatter about the glass's.", "atoms_in_the_cell": {"Al": 7, "Ga": 7, "In": 8, "O": 65, "Sn": 16}, "structure": {"method": "A learned potential's quench, last relaxed in r²SCAN+rVV10 by our DFT code.", "cubic_cell_side_angstrom": 10.898, "positions_angstrom": {"Al": [[0.22, 4.15, 2.83], [9.98, 8.45, 10.47], [4.27, 3.27, 9.67], [7.07, 6.29, 3.63], [10.25, 3.6, 8.23], [5.33, 1.13, 3.25], [3.39, 6.28, 5.76]], "Ga": [[6.7, 3.52, 4.7], [5.81, 10.05, 5.78], [4.64, 1.73, 6.49], [7.31, 7.2, 0.74], [0.19, 1.65, 0.57], [7.58, 2.43, 9.86], [9.34, 5.07, 5.46]], "In": [[8.17, 1.6, 6.53], [2.29, 9.82, 5.87], [6.93, 7.44, 6.7], [5.58, 4.77, 7.64], [0.77, 10.05, 2.45], [7.54, 9.28, 3.28], [9.52, 9.2, 5.98], [3.07, 3.22, 3.94]], "O": [[3.19, 9.87, 2.36], [3.08, 4.5, 5.63], [4.05, 1.46, 4.71], [5.39, 0.55, 1.41], [9.43, 1.1, 4.85], [9.57, 4.51, 9.78], [6.29, 0.84, 6.35], [9.88, 5.1, 7.24], [7.86, 6.19, 5.18], [3.78, 4.86, 8.85], [6.15, 5.8, 0.63], [0.56, 8.56, 6.21], [3.29, 10.14, 9.95], [6.9, 1.99, 3.68], [0.43, 3.03, 6.79], [6.08, 7.69, 3.63], [4.0, 0.13, 7.52], [1.17, 7.97, 3.08], [9.4, 3.61, 2.96], [8.75, 9.76, 10.19], [9.32, 1.4, 10.66], [8.82, 2.48, 8.32], [6.3, 4.75, 3.34], [1.42, 0.53, 6.92], [4.6, 2.71, 2.59], [2.19, 6.11, 0.21], [8.27, 3.54, 5.62], [10.52, 5.62, 4.16], [2.05, 4.67, 2.84], [10.51, 0.95, 2.23], [9.39, 0.01, 7.24], [3.3, 6.96, 4.15], [5.01, 6.41, 6.44], [5.71, 10.34, 3.79], [5.98, 3.28, 9.14], [1.99, 6.25, 7.04], [5.98, 9.13, 7.49], [3.46, 1.81, 10.24], [4.15, 9.17, 5.34], [1.16, 10.76, 4.4], [6.75, 8.89, 1.17], [0.67, 1.28, 9.47], [8.99, 7.78, 7.48], [8.68, 7.17, 10.46], [7.35, 2.86, 0.8], [0.05, 6.81, 9.49], [6.77, 0.75, 9.7], [3.37, 2.59, 7.76], [1.01, 4.04, 9.01], [0.04, 5.77, 1.67], [0.14, 9.3, 9.22], [10.41, 8.63, 1.25], [7.1, 5.97, 8.23], [1.0, 2.81, 4.01], [0.55, 3.4, 1.01], [4.01, 7.24, 1.65], [4.94, 7.63, 9.68], [8.01, 0.1, 2.19], [7.47, 9.19, 5.45], [1.61, 0.44, 0.95], [8.22, 6.79, 2.38], [2.71, 8.69, 7.73], [4.26, 4.18, 0.35], [9.54, 8.85, 3.87], [5.54, 3.38, 6.1]], "Sn": [[4.4, 9.19, 8.6], [2.27, 6.52, 2.32], [3.55, 0.25, 0.77], [9.89, 0.17, 9.13], [10.17, 7.24, 2.83], [8.85, 1.76, 2.94], [0.47, 5.03, 10.72], [4.35, 8.6, 3.36], [2.14, 4.23, 7.39], [0.45, 1.49, 5.37], [0.96, 7.8, 7.99], [7.28, 10.68, 0.39], [8.98, 6.18, 8.73], [5.87, 3.9, 1.51], [4.2, 6.18, 10.73], [2.47, 0.88, 8.67]]}}, "density": {"method": "The volume that VASP's r²SCAN+rVV10 gave after the learned potential's quench.", "known_error": "It was 4% from the measured density (root mean square) in 45 oxide glasses and dense films.", "g_per_cm3": 5.82}, "thermal_conductivity": {"method": "Calculated by the harmonic theory of Allen and Feldman, in r²SCAN+rVV10 without spin, by our plane-wave PAW DFT code. That relaxed the cell's atoms again at its volume, to 0.003 eV/Å, and found its force constants by perturbation theory, at 500 eV and Γ. They were interpolated to 4×4×4 wavevectors, with the long-ranged forces of the Born charges. A mode's diffusivity sums its couplings to the others by the heat flux, and we gave that sum's delta function a Gaussian's standard deviation of 1.1 meV, which is four spacings of the lower half of the modes. The modes have Bose–Einstein statistics, and the structure is frozen at every temperature. Anharmonicity, the long free paths of sound waves, any electrons' heat and a film's interfaces are left out.", "known_error": "It usually reads low, and it failed its check on films. For about 55 bulk oxide glasses at room temperature, it gave a median 0.8 of the measured value, and 0.65 to 1.1 for eight in ten. About a quarter of those were measured as diffusivities, which we multiplied by our own heat capacities. For 19 oxide and nitride films the median was 0.8 too, but that range was 0.5 to 1.6, and it predicted the changes between one laboratory's films no better than assuming none. In–Zn and In–Ga–Zn oxides read 0.45 to 0.75, and no oxide of Hf or Zr could be checked. Other temperatures are nearly unchecked, and the cold values can be much lower still, as Si₃N₄'s was at 100 K.", "at_300_k_w_per_m_k": 0.781, "along_x_y_and_z_at_300_k_w_per_m_k": [0.752, 0.795, 0.795], "by_temperature_w_per_m_k": {"100 K": 0.422, "150 K": 0.565, "200 K": 0.663, "250 K": 0.732, "300 K": 0.781, "400 K": 0.842, "500 K": 0.877, "600 K": 0.897}}, "dielectric_response": {"method": "Perturbation theory in r²SCAN+rVV10 by our DFT code, on a shifted 2×2×2 mesh, with the ions' part from the harmonic modes at Γ. One soft mode can dominate that part in a cell.", "known_error": "These weren't themselves checked against measurements. In 356 oxide cells both constants were a median 2% above those of a method in VASP, whose static constant erred by about 25% against measured oxides. That one was 1.6 to 1.8 times too high for five of nine films with much La or Zr, and only 0.4 to 0.6 of the four highest measured constants, those of Nb₂O₅, SrTa₂O₆, LaLuO₃ and a bismuth borate.", "electronic_dielectric_constant": 3.89, "static_dielectric_constant": 13.0, "mean_born_charges_e": {"Al": 2.89, "Ga": 3.05, "In": 3.29, "O": -2.03, "Sn": 3.98}}, "run_times": ["r²SCAN+rVV10 relaxation, perturbation theory with a field and Allen–Feldman sums in our DFT code (103 atoms): 795 s on 16 vCPUs (AMD EPYC)."]}